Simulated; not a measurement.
{"formula": "C4H9Br2NO2Pb2", "space_group": "P-1", "property": "Bader charges", "method": {"name": "r²SCAN+rVV10, with Bader's analysis of the density", "program": "our DFT code", "known_error": "In our tests on over 100 crystals, our DFT code's and VASP's mean charges of an element differed by 0.01 e in the median, and by about 0.3 e at most, in perchlorates, where our DFT code's match a calculation with all the electrons."}, "notes": ["Sites are numbered by element in the order of the structure's list, and are given only where an element's atoms differ by 0.05 e or more.", "A Bader charge is not an oxidation state: in a salt it's usually smaller, and in an alloy it also counts how the atoms share the space.", "Our own script averages the atoms' charges, and gives any maximum of the density on a bond between two like atoms of a non-metal or metalloid to those atoms.", "The values leave out spin–orbit coupling.", "The remaining notes are on the crystal's structure and ground state.", "The gap in r²SCAN+rVV10 is typically 20 to 30% too narrow, by our tests.", "With spin–orbit coupling a gap in r²SCAN+rVV10 is usually too narrow, so it needn't be nearer the real one than the gap without."], "caution": "The crystal's structure or ground state is in some doubt; see the notes after the results.", "values": {"mean_charges_e": {"N": -1.14, "H": 0.07, "Pb": 1.31, "C": 0.42, "O": -1.2, "Br": -0.68}, "charges_of_unlike_sites_e": {"H1": 0.0, "H2": 0.05, "H3": 0.01, "H4": 0.03, "H5": 0.0, "H6": 0.0, "H7": 0.02, "H8": 0.03, "H9": 0.42, "H10": 0.05, "H11": 0.03, "H12": 0.04, "H13": 0.0, "H14": 0.42, "H15": 0.0, "H16": 0.03, "H17": 0.05, "H18": 0.03, "C1": 0.53, "C2": 0.52, "C3": 0.31, "C4": 0.31, "C5": 0.5, "C6": 0.32, "C7": 0.33, "C8": 0.54}, "mean_basin_volumes_Å3": {"N": 10.9, "H": 6.2, "Pb": 25.9, "C": 7.5, "O": 13.0, "Br": 40.3}}, "structure": {"cell": {"a": 9.224, "b": 9.307, "c": 12.993, "alpha": 87.01, "beta": 69.67, "gamma": 81.32}, "sites": [["N", "2i", 0.2133, 0.1693, 0.3948], ["N", "2i", 0.2674, 0.7185, 0.0444], ["H", "2i", 0.0074, 0.6108, 0.0222], ["H", "2i", 0.0365, 0.1092, 0.3496], ["H", "2i", 0.0498, 0.6627, 0.7186], ["H", "2i", 0.0579, 0.444, 0.8393], ["H", "2i", 0.1095, 0.4169, 0.2863], ["H", "2i", 0.0954, 0.7423, 0.8991], ["H", "2i", 0.1706, 0.6133, 0.1905], ["H", "2i", 0.1948, 0.1617, 0.2374], ["H", "2i", 0.2161, 0.0659, 0.4242], ["H", "2i", 0.2302, 0.4974, 0.074], ["H", "2i", 0.2534, 0.7923, 0.7878], ["H", "2i", 0.3407, 0.5939, 0.8979], ["H", "2i", 0.3444, 0.3988, 0.2567], ["H", "2i", 0.3632, 0.7167, 0.0668], ["H", "2i", 0.4317, 0.1407, 0.266], ["H", "2i", 0.4287, 0.7523, 0.8919], ["H", "2i", 0.4368, 0.1566, 0.4004], ["H", "2i", 0.5043, 0.3773, 0.303], ["Pb", "2i", 0.0939, 0.3299, 0.5565], ["Pb", "2i", 0.1001, 0.9551, 0.1089], ["Pb", "2i", 0.3153, 0.1249, 0.8059], ["Pb", "2i", 0.3203, 0.6517, 0.4885], ["C", "2i", 0.0091, 0.633, 0.1038], ["C", "2i", 0.0302, 0.3385, 0.3274], ["C", "2i", 0.12, 0.1869, 0.3226], ["C", "2i", 0.1746, 0.6065, 0.1058], ["C", "2i", 0.2015, 0.7939, 0.8778], ["C", "2i", 0.3184, 0.7078, 0.9242], ["C", "2i", 0.3747, 0.1988, 0.3446], ["C", "2i", 0.3821, 0.3604, 0.3262], ["O", "2i", 0.0543, 0.616, 0.5628], ["O", "2i", 0.0589, 0.2224, 0.8649], ["O", "2i", 0.1607, 0.9399, 0.9164], ["O", "2i", 0.2885, 0.4386, 0.4221], ["Br", "2i", 0.2369, 0.992, 0.6213], ["Br", "2i", 0.2615, 0.8121, 0.3085], ["Br", "2i", 0.3398, 0.2155, 0.009], ["Br", "2i", 0.3368, 0.4176, 0.6786]], "relaxed_in": "r²SCAN+rVV10", "starting_structure": "a measured one from the Crystallography Open Database"}, "ground_state": {"method": "r²SCAN+rVV10", "program": "our DFT code", "energy_above_hull_meV_per_atom": 130, "magnetic_order": "none"}, "notes_on_the_results": {"notes": ["The remaining notes are on the crystal's structure and ground state.", "The ground state's band edges weren't searched for again with spin–orbit coupling, so its gap with that may be too wide."]}, "run_times": {"this_property": ["Our DFT code, r²SCAN+rVV10 single point with Bader charges (80 atoms, 48 k-points): 97 s on 16 vCPUs (AMD EPYC)."]}}